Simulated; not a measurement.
{"formula": "Li3ZrCl7", "space_group": "Cm", "property": "refractive index and optical absorption", "method": {"name": "r²SCAN+rVV10 by independent particles, moved to HSE06's gap, without excitons, local fields, phonons or spin–orbit coupling", "program": "dft", "known_error": "In our tests on 54 crystals with direct gaps over 1.2 eV, it missed the refractive index measured below the gap by 3% on average, while Abbe numbers were about a quarter too high, and absorption near the edge was often only half the measured."}, "notes": ["The onsets rest on HSE06's gap, which is too narrow in such halides, and leave out excitons, which lower a real edge and so take back part of that error. In our tests on five, that gap lay from 1.5 eV under the measured edge of absorption to 0.3 above it.", "The remaining notes are on the crystal's structure and ground state.", "The gap of a halide in r²SCAN+rVV10 is typically 25 to 35% too narrow, by our tests."], "values": {"refractive_index_at_long_wavelengths": 1.67, "electronic_permittivity": 2.79, "refractive_index_at_589_nm": 1.7, "refractive_index_at_589_nm_by_polarisation": {"at 20° from a": 1.69, "along b": 1.71, "at 17° from c": 1.72}, "birefringence_at_long_wavelengths": 0.026, "birefringence_at_589_nm": 0.029, "abbe_number": 29, "onset_of_direct_absorption_at_1_per_μm_eV": 4.74, "onset_above_band_gap_eV": 0.13, "onset_of_direct_absorption_at_10_per_μm_eV": 5.26, "direct_absorption_at_589_nm_per_μm": 0, "efficiency_of_an_ideal_solar_cell_0.5_μm_thick_by_direct_absorption_percent": 0.0}, "structure": {"cell": {"a": 12.584, "b": 7.516, "c": 6.292, "beta": 93.14}, "sites": [["Li", "2a", 0, 0, 0], ["Li", "4b", 0.0859, 0.2455, 0.4812], ["Zr", "2a", 0.6787, 0, 0.0813], ["Cl", "2a", -0.0004, 0, 0.3614], ["Cl", "2a", 0.5153, 0, 0.3012], ["Cl", "2a", 0.8203, 0, 0.8365], ["Cl", "4b", 0.078, 0.2663, 0.8528], ["Cl", "4b", 0.2499, 0.2633, 0.3065]], "relaxed_in": "r²SCAN+rVV10", "starting_structure": "a calculated one from the Alexandria database"}, "ground_state": {"method": "r²SCAN+rVV10", "program": "dft", "energy_above_hull_meV_per_atom": 65, "magnetic_order": "none"}, "notes_on_the_results": {"notes": ["Every transition is moved up by 0.92 eV, which makes the least direct gap 4.61 eV, as in HSE06. That is also its band gap.", "The transition across r²SCAN+rVV10's least direct gap, at Γ, is forbidden or nearly so: its Kane energy 2|p|²/m is under 0.01 eV. The first transition at that point whose mean Kane energy is 1 eV or more lies 1.25 eV higher.", "The polarisations' onsets lie close together: their spread, from where one reaches 1 per μm to where all do, is 0.07 eV.", "Up to 12 eV, the mean ε₂, smoothed by 0.1 eV, has peaks of 3.3 at 5.8 eV, 2.7 at 8.2 eV, 3.0 at 9.2 eV and 2.9 at 11.2 eV."]}, "run_times": {"this_property": ["HSE06 single point with band energies (11 atoms, 3×3×3 k-mesh, bands at 7 k-points): 11 s on 16 vCPUs (Intel Xeon).", "r²SCAN+rVV10 single point with independent-particle optics (11 atoms, 50 k-points, 94 bands, k·p interpolation between the k-points): 62 s on 4 vCPUs (Intel Xeon).", "r²SCAN+rVV10 single point with independent-particle optics (11 atoms, 50 k-points, 1 k-point for the optics, 32 empty bands): 67 s on 4 vCPUs (Intel Xeon).", "Together these used 12 vCPU-minutes."]}}